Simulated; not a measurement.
{"formula": "La2AlCrO6", "space_group": "C2/m", "property": "electronic permittivity and Born charges", "method": {"name": "HSE06 perturbation theory, with the ions held, on the structure from r²SCAN+U (U = 1 eV on Cr), in its magnetic order and averaged over that order's domains", "program": "dft", "known_error": "In our tests of HSE06 on 15 magnetic insulators, beside four in which it gave no value or didn't finish, the electronic permittivity was typically 6% from the measured one, and no crystal's mean error was much over 10%, except in two compounds of Eu, whose values were 20 and 51% too high."}, "notes": ["The indices and the reflectance, at normal incidence, hold well below the gap and above the vibrations, and the polarisability is by Clausius and Mossotti's relation. A single permittivity is a mean over directions, and the single index and the reflectance follow from the mean electronic permittivity. The principal indices are listed lowest first, and the birefringence is their spread.", "Tensors have x along a and y in the plane of a and b, and a Born tensor is that of the atom at its site's listed position, with a row for each direction of the field. An element's sites are numbered in the structure's order.", "The structure's stability wasn't tested in HSE06.", "The remaining notes are on the crystal's structure and ground state.", "In our tests on oxides, the gap in r²SCAN with a U missed measured ones by 0.5 eV on average, and was about as often too wide as too narrow.", "r²SCAN+U can choose the wrong magnetic order, or give one to a crystal that really has none."], "caution": "Some of these results are doubtful; see the notes after them.", "values": {"electronic_permittivity": 4.52, "refractive_index": 2.13, "principal_refractive_indices": [2.111, 2.121, 2.145], "birefringence": 0.034, "reflectance_below_the_gap": 0.13, "electronic_polarisability_Å3_per_formula_unit": 14.6, "electronic_permittivity_tensor": [[4.5, 0, -0.06], [0, 4.5, 0], [-0.06, 0, 4.56]], "born_charges_e": [{"site": "La", "mean": 4.32, "tensor": [[4.27, 0, -0.25], [0, 4.29, 0], [-0.12, 0, 4.41]]}, {"site": "Al", "mean": 3.42, "tensor": [[3.45, 0, 0.02], [0, 3.4, 0], [-0.06, 0, 3.41]]}, {"site": "Cr", "mean": 2.97, "tensor": [[2.98, 0, 0.18], [0, 2.89, 0], [-0.2, 0, 3.05]]}, {"site": "O1", "mean": -2.5, "tensor": [[-2.82, 0, -0.17], [0, -2.19, 0], [-0.14, 0, -2.5]]}, {"site": "O2", "mean": -2.51, "tensor": [[-2.33, -0.1, 0.16], [-0.1, -2.62, 0.24], [0.19, 0.25, -2.57]]}]}, "structure": {"cell": {"a": 9.405, "b": 5.421, "c": 5.466, "beta": 125.47}, "sites": [["La", "4i", 0.2501, 0, 0.7532], ["Al", "2a", 0, 0, 0], ["Cr", "2d", 0, 0.5, 0.5], ["O", "4i", 0.2449, 0, 0.304], ["O", "8j", 0.0312, 0.2455, 0.7866]], "relaxed_in": "r²SCAN+U (U = 1 eV on Cr)", "starting_structure": "a calculated one from the Alexandria database"}, "ground_state": {"method": "r²SCAN+U", "program": "dft", "energy_above_hull_meV_per_atom": 5, "magnetic_order": "antiferromagnetic"}, "notes_on_the_results": {"notes": ["Those differ slightly, which adds to the error of any difference between the runs, and can by itself fail a check.", "The field's k-mesh was a little too coarse. So HSE06's response is corrected by half of the change that PBEsol+U shows from that mesh to a converged one, since HSE06's electronic permittivity changed by about that share in our tests. Uncorrected, the mean electronic permittivity is 4.47.", "The remaining notes are on the crystal's structure and ground state.", "The crystal's relaxation began in space group P2_1/c with 20 atoms in the primitive cell, and ended within 0.03 Å of the higher symmetry of space group C2/m.", "In its magnetic order, a distortion shifts atoms by up to 0.01 Å, which is averaged out in the structure that is given."]}, "run_times": {"this_property": ["HSE06 single point (20 atoms, 12 k-points, spin-polarised): 24 s on 16 vCPUs (Intel Xeon).", "HSE06 DFPT permittivity and Born charges with their ground state (20 atoms, 12 k-points, spin-polarised): 10 min on 16 vCPUs (AMD EPYC).", "PBEsol+U single point, 3 runs (spin-polarised): from 9 s (40 atoms, 3×3×3 k-mesh) to 28 s (40 atoms, 90 k-points) on 16 vCPUs, summing to 53 s.", "PBEsol+U single point with band energies, 2 runs (20 atoms, 192 k-points, spin-polarised): 25 s (bands at 154 k-points) and 25 s (bands at 40 k-points) on 16 vCPUs (Intel Xeon).", "PBEsol+U DFPT permittivity and Born charges with their ground state (20 atoms, 12 k-points, spin-polarised): 63 s on 16 vCPUs (Intel Xeon).", "PBEsol+U DFPT permittivity and Born charges with their ground state (20 atoms, 64 k-points, further k-points of its own for the field's response, spin-polarised): 52 s on 16 vCPUs (Intel Xeon).", "Together these used 3.7 vCPU-hours."]}}